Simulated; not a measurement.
{"formula": "LaY3S6", "space_group": "P2_1/m", "property": "phonon spectrum", "method": {"name": "harmonic phonons by finite displacements in r²SCAN", "program": "The DFT code for the forces and phonopy 4.13 for the interpolation, with our own scripts for the force constants and sums", "known_error": "In our tests of r²SCAN on insulators without moments, the highest optical frequency at Γ, without any longitudinal shift, was typically 1.3% from the measured one (91 crystals) and the entropy at 298 K 1.2% (62), with nine in ten within about 6 and 4%, but one soft polar mode was 30% too low."}, "notes": ["The force constants are from frozen waves at 10 distinct wavevectors, on a superlattice that is at least 16 Å across.", "The LO–TO splitting is from Born charges and ε∞ found by perturbation theory with r²SCAN.", "The optical frequencies at Γ are without the shift of the longitudinal modes.", "The sums over the modes are given whether or not the crystal survives to each temperature, and leave out anharmonicity and thermal expansion.", "An instability between the calculated wavevectors could be missed, as could a weak one to a uniform strain.", "The Debye temperature is that of a Debye spectrum with the same mean frequency, and can lie far from the usual one, which rests on the sound waves.", "The dispersion's lines are in the reciprocal axes of the conventional cell, and run from Γ up to the wave that doubles the primitive cell. A point with * is interpolated, which is least sure for the lowest branches, and can make a real mode imaginary. At ζ = 0 the longitudinal modes have their shift for that direction.", "Wavevectors q are in the reciprocal axes of the conventional cell.", "The remaining notes are on the crystal's structure and ground state.", "The gap in r²SCAN is typically 20 to 30% too narrow, by our tests."], "values": {"has_imaginary_modes": false, "highest_frequency_cm-1": 359, "optical_frequencies_at_gamma_cm-1": [53, 72, 75, 75, 76, 79, 82, 84, 88, 89, 96, 99, 115, 116, 136, 139, 148, 148, 154, 160, 161, 178, 185, 186, 189, 192, 199, 200, 202, 209, 209, 212, 214, 217, 220, 220, 223, 229, 231, 232, 236, 241, 247, 247, 250, 250, 253, 267, 273, 291, 292, 300, 302, 308, 329, 335, 344], "highest_longitudinal_frequency_at_gamma_cm-1": 359, "frequencies_at_zone_boundary_cm-1": {"q = (1/2, 0, 0)": [32, 38, 43, 49, 64, 72, 72, 72, 80, 85, 87, 88, 89, 95, 100, 101, 115, 121, 140, 145, 153, 155, 165, 175, 180, 185, 185, 192, 193, 199, 201, 201, 208, 211, 213, 217, 220, 222, 222, 224, 229, 232, 232, 236, 247, 248, 250, 251, 256, 266, 267, 290, 292, 296, 298, 303, 326, 336, 338, 347], "q = (0, 0, 1/2)": [39, 42, 43, 48, 59, 69, 73, 78, 84, 88, 89, 89, 91, 91, 98, 102, 106, 113, 142, 143, 152, 165, 167, 168, 181, 186, 189, 190, 196, 201, 202, 206, 208, 211, 213, 213, 217, 219, 222, 222, 229, 230, 232, 239, 245, 247, 248, 250, 264, 266, 272, 284, 294, 294, 300, 303, 321, 330, 352, 352], "q = (1/2, 0, 1/2)": [44, 47, 55, 56, 56, 68, 72, 73, 76, 82, 87, 88, 93, 93, 95, 99, 121, 128, 132, 132, 153, 159, 165, 177, 185, 186, 186, 187, 190, 199, 203, 207, 210, 210, 212, 213, 218, 220, 221, 222, 226, 229, 229, 244, 247, 248, 250, 256, 261, 265, 272, 280, 291, 292, 302, 315, 324, 326, 347, 348], "q = (1/2, 1/2, 1/2)": [79, 79, 84, 84, 93, 93, 99, 99, 102, 102, 108, 108, 116, 116, 130, 130, 134, 134, 153, 153, 173, 173, 179, 179, 188, 188, 190, 190, 202, 202, 205, 205, 211, 211, 216, 216, 222, 222, 232, 232, 235, 235, 240, 240, 249, 249, 257, 257, 262, 262, 270, 270, 284, 284, 299, 299, 301, 301, 314, 314], "q = (1/2, 1/2, 0)": [81, 81, 86, 86, 93, 93, 97, 97, 105, 105, 108, 108, 117, 117, 120, 120, 140, 140, 152, 152, 169, 169, 180, 180, 189, 189, 193, 193, 199, 199, 204, 204, 209, 209, 217, 217, 222, 222, 230, 230, 235, 235, 240, 240, 249, 249, 258, 258, 266, 266, 270, 270, 283, 283, 299, 299, 300, 300, 313, 313], "q = (0, 1/2, 0)": [82, 82, 87, 87, 92, 92, 97, 97, 102, 102, 110, 110, 114, 114, 120, 120, 142, 142, 159, 159, 167, 167, 178, 178, 183, 183, 195, 195, 200, 200, 206, 206, 212, 212, 215, 215, 223, 223, 233, 233, 234, 234, 241, 241, 248, 248, 252, 252, 264, 264, 275, 275, 284, 284, 298, 298, 302, 302, 312, 312], "q = (0, 1/2, 1/2)": [82, 82, 83, 83, 91, 91, 101, 101, 102, 102, 108, 108, 114, 114, 125, 125, 142, 142, 154, 154, 168, 168, 184, 184, 186, 186, 192, 192, 200, 200, 205, 205, 210, 210, 214, 214, 225, 225, 231, 231, 237, 237, 241, 241, 247, 247, 254, 254, 262, 262, 274, 274, 283, 283, 300, 300, 301, 301, 313, 313]}, "dispersion_cm-1": {"(ζ, 0, 0)": {"ζ = 0": [0, 0, 0, 53, 72, 75, 75, 76, 79, 82, 84, 88, 89, 96, 99, 115, 116, 136, 139, 148, 149, 154, 161, 162, 183, 185, 189, 191, 192, 199, 200, 202, 209, 209, 214, 217, 220, 220, 223, 229, 229, 231, 234, 241, 247, 247, 247, 250, 250, 267, 273, 289, 292, 296, 300, 302, 322, 335, 343, 344], "ζ = 1/4*": [20, 22, 42, 50, 63, 67, 72, 75, 79, 85, 88, 90, 94, 95, 99, 105, 118, 129, 140, 143, 153, 156, 161, 168, 181, 185, 189, 192, 192, 199, 200, 202, 208, 210, 213, 217, 219, 221, 223, 227, 229, 231, 235, 236, 247, 248, 250, 250, 253, 266, 271, 290, 292, 296, 298, 303, 324, 336, 340, 346], "ζ = 1/2": [32, 38, 43, 49, 64, 72, 72, 72, 80, 85, 87, 88, 89, 95, 100, 101, 115, 121, 140, 145, 153, 155, 165, 175, 180, 185, 185, 192, 193, 199, 201, 201, 208, 211, 213, 217, 220, 222, 222, 224, 229, 232, 232, 236, 247, 248, 250, 251, 256, 266, 267, 290, 292, 296, 298, 303, 326, 336, 338, 347]}, "(0, ζ, 0)": {"ζ = 0": [0, 0, 0, 53, 72, 75, 75, 76, 79, 82, 84, 88, 89, 96, 99, 115, 116, 136, 139, 148, 149, 154, 160, 161, 178, 186, 188, 189, 199, 200, 202, 204, 209, 212, 214, 217, 220, 220, 223, 227, 231, 232, 236, 241, 241, 247, 250, 250, 253, 267, 273, 291, 292, 300, 302, 308, 329, 329, 335, 344], "ζ = 1/4*": [52, 59, 76, 77, 85, 86, 93, 94, 100, 102, 102, 104, 109, 112, 118, 120, 137, 138, 140, 144, 151, 158, 163, 167, 173, 181, 187, 188, 189, 203, 206, 206, 211, 212, 215, 219, 223, 224, 227, 230, 231, 233, 239, 241, 245, 249, 255, 258, 263, 269, 273, 279, 282, 292, 296, 301, 318, 318, 323, 328], "ζ = 1/2": [82, 82, 87, 87, 92, 92, 97, 97, 102, 102, 110, 110, 114, 114, 120, 120, 142, 142, 159, 159, 167, 167, 178, 178, 183, 183, 195, 195, 200, 200, 206, 206, 212, 212, 215, 215, 223, 223, 233, 233, 234, 234, 241, 241, 248, 248, 252, 252, 264, 264, 275, 275, 284, 284, 298, 298, 302, 302, 312, 312]}, "(0, 0, ζ)": {"ζ = 0": [0, 0, 0, 53, 72, 75, 75, 76, 79, 82, 84, 88, 89, 96, 99, 115, 116, 136, 139, 149, 150, 154, 161, 161, 178, 185, 189, 192, 193, 199, 202, 207, 209, 209, 214, 217, 219, 220, 220, 223, 229, 231, 234, 241, 247, 247, 250, 250, 253, 267, 273, 287, 292, 298, 300, 302, 312, 335, 344, 359], "ζ = 1/4*": [22, 23, 43, 52, 62, 65, 72, 75, 83, 85, 88, 89, 93, 95, 97, 111, 114, 124, 140, 142, 151, 159, 164, 167, 183, 185, 188, 191, 194, 200, 201, 207, 207, 211, 213, 216, 217, 219, 222, 222, 229, 231, 232, 240, 247, 247, 247, 250, 258, 267, 273, 285, 293, 297, 299, 302, 317, 333, 346, 357], "ζ = 1/2": [39, 42, 43, 48, 59, 69, 73, 78, 84, 88, 89, 89, 91, 91, 98, 102, 106, 113, 142, 143, 152, 165, 167, 168, 181, 186, 189, 190, 196, 201, 202, 206, 208, 211, 213, 213, 217, 219, 222, 222, 229, 230, 232, 239, 245, 247, 248, 250, 264, 266, 272, 284, 294, 294, 300, 303, 321, 330, 352, 352]}}, "density_of_states": {"bin_width_cm-1": 20, "percent_of_modes": [0, 1, 2, 5, 10, 8, 5, 5, 6, 8, 12, 11, 8, 6, 6, 5, 3, 1]}, "mean_frequency_cm-1": 191, "mean_frequency_by_element_cm-1": {"La": 109, "Y": 145, "S": 227}, "debye_temperature_of_the_mean_frequency_K": 366, "widest_gap_cm-1": 0, "zero_point_energy_meV_per_atom": 35.5, "vibrational_free_energy_meV_per_atom": {"50 K": 35, "100 K": 32, "200 K": 16, "298 K": -11, "600 K": -135, "1000 K": -360}, "vibrational_entropy_J_per_K_mol_atoms": {"50 K": 2.6, "100 K": 9.3, "200 K": 21.7, "298 K": 30.5, "600 K": 47.2, "1000 K": 59.8}, "isochoric_heat_capacity_J_per_K_mol_atoms": {"50 K": 5.6, "100 K": 14.0, "200 K": 21.0, "298 K": 23.0, "600 K": 24.4, "1000 K": 24.8}, "isochoric_specific_heat_at_298_K_J_per_g_K": 0.385, "mean_on_site_force_constant_N_per_m": {"La": 112, "Y": 134, "S": 104}, "rms_displacement_along_one_axis_at_298_K_Å": {"La": 0.084, "Y": 0.087, "S": 0.089}, "rms_displacement_along_one_axis_at_0_K_Å": {"La": 0.036, "Y": 0.04, "S": 0.051}, "rms_displacement_by_axis_at_298_K_Å": {"La": {"a": 0.086, "b": 0.079, "c": 0.087}, "Y": {"a": 0.09, "b": 0.086, "c": 0.085}, "S": {"a": 0.089, "b": 0.091, "c": 0.087}}}, "structure": {"cell": {"a": 11.122, "b": 4.021, "c": 11.392, "beta": 108.75}, "sites": [["La", "2e", 0.0506, 0.25, 0.1949], ["Y", "2e", 0.1614, 0.25, 0.5876], ["Y", "2e", 0.4439, 0.25, 0.333], ["Y", "2e", 0.6794, 0.25, 0.0016], ["S", "2e", 0.1196, 0.25, 0.9628], ["S", "2e", 0.3938, 0.25, 0.5571], ["S", "2e", 0.4776, 0.25, 0.1109], ["S", "2e", 0.7315, 0.25, 0.7709], ["S", "2e", 0.8031, 0.25, 0.2514], ["S", "2e", 0.9179, 0.25, 0.5925]], "relaxed_in": "r²SCAN", "starting_structure": "a calculated one from the Materials Project"}, "ground_state": {"method": "r²SCAN", "program": "dft", "energy_above_hull_meV_per_atom": 0, "magnetic_order": "none"}, "notes_on_the_results": {"notes": ["The zone's boundary is listed only where a wave doubles the cell. The softest mode there has 38% of its kinetic energy on Y, 33% on La and 29% on S, and moves the atoms mostly along b.", "The spectrum has no gap wider than 6 cm⁻¹."]}, "run_times": {"this_property": ["r²SCAN single point, 221 runs: from 10 s (20 atoms, 64 k-points) to 4.0 min (80 atoms, 16 k-points) on 16 vCPUs, summing to 3.2 h.", "r²SCAN DFPT permittivity and Born charges with their ground state (20 atoms, 48 k-points, further k-points of its own for the field's response): 6 s on one H100 GPU.", "phonopy, phonon spectrum and thermal properties from given force constants (20 atoms): 5 s on 4 vCPUs (AMD EPYC).", "phonopy, phonon density of states from given force constants (20 atoms): 3 s on 4 vCPUs (AMD EPYC).", "phonopy, phonon dispersion from given force constants (20 atoms): 2 s on 4 vCPUs (AMD EPYC).", "Together these used 51 vCPU-hours and 6 s of an H100."]}}